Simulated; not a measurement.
{"formula": "La2IrZn", "space_group": "P2_1/m", "property": "optical response and colour of a metal", "method": {"name": "r²SCAN", "program": "dft", "known_error": "In our tests on 21 metals, its reflectance near 633 nm missed the measured one by 4 percentage points in the median, but by 19 to 28 in copper, TiN and AuAl₂, and in an earlier test by 38 in VN."}, "notes": ["The spectrum is that of independent particles, without local fields or spin–orbit coupling. The free electrons' damping isn't calculated, but taken as 0.1 eV. The transitions between bands are smeared by 0.1 eV, and their lifetimes, which would smooth peaks and dips, are left out.", "A reflectance is a flat surface's at normal incidence, and the colour is that of its mirror reflection in daylight. They and ε are means over polarisations. The film is free-standing and has that mean ε, and the sunlight is AM1.5G. The sphere is far smaller than the wavelength, and a value for a range is a mean over photon energy. The dip is the lowest clear local minimum from 390 to 750 nm, and its place is only rough.", "r²SCAN misplaces the f levels of La, so the transitions from or to them are unreliable.", "The lowest plasmon is taken as the first energy at which ε₁ rises through zero with an ε₂ under 2, or under 5 if that zero is sharp. The strongest peak of energy loss can lie far higher. Over 8 eV ε₁ often grazes zero, so the plasmon can be many eV wide, and another zero could have counted. Its energy hasn't been tested against measurement."], "caution": "The crystal's structure or ground state is in some doubt; see the notes after the results.", "structure": {"cell": {"a": 6.119, "b": 4.413, "c": 8.137, "beta": 111.41}, "sites": [["La", "2e", 0.1815, 0.25, 0.4182], ["La", "2e", 0.7255, 0.25, 0.941], ["Ir", "2e", 0.1383, 0.25, 0.784], ["Zn", "2e", 0.6355, 0.25, 0.2849]], "relaxed_in": "r²SCAN", "starting_structure": "a calculated one from the Alexandria database"}, "values": {"unscreened_plasma_energy_of_free_electrons_eV": 3.63, "least_unscreened_plasma_energy_over_polarisations_eV": 3.13, "polarisation_of_plasmon_and_onset": "in the direction in which the crystal conducts best", "lowest_plasmon_eV": 12.2, "interband_onset_eV": null, "reflectance_percent": {"450 nm": 44, "550 nm": 46, "633 nm": 54, "650 nm": 55}, "permittivity_at_633_nm": {"ε1": -3.6, "ε2": 14}, "dip_in_reflectance": {"wavelength_nm": 480, "reflectance_percent": 43}, "interband_ε2": {"0.5 eV": 84, "0.75 eV": 46, "1 eV": 34, "1.25 eV": 26, "1.5 eV": 18, "2 eV": 13, "3 eV": 14, "5 eV": 7.3}, "plasmonic_quality_−ε1/ε2_at_633_nm": 0.25, "colour_CIELAB": {"L*": 74, "a*": 5, "b*": 3, "C*": 6}, "sunlight_absorbed_by_an_opaque_piece_percent": 41, "daylight_through_a_10_nm_film_percent": 35, "width_of_hyperbolic_range_eV": 0.0, "absorption_of_a_small_sphere_in_water_um2_per_um3": {"400 to 700 nm": 18, "700 to 1350 nm": 6.2}, "mean_interband_ε2_from_800_to_2500_nm": 38}, "ground_state": {"method": "r²SCAN", "program": "dft", "energy_above_hull_meV_per_atom": 16, "magnetic_order": "none"}, "notes_on_the_results": {"notes": ["The free electrons' plasma energy is 3.63 eV (4.1 along b, 3.6 at 53° from c and 3.1 at 32° from a). The plasmon is given for light polarised in the direction in which the crystal conducts best. That polarisation's ε₁ first rises through zero at 2.55 eV, but with an ε₂ of 13 that is too damped to count as a plasmon. The lowest zero that is sharp, or has little loss, is the plasmon at 12.20 eV.", "Up to 8 eV, the mean ε₂ of the transitions between bands has a local peak of 15 at 3.2 eV. For light polarised in the direction in which the crystal conducts best, the ε₂ of the transitions between bands is already over 1 at 0.3 eV, the lowest energy that is looked at, so no onset is given. A clear window, in which it stays under 1 just above the plasmon, is looked for only where the plasmon lies under 5 eV.", "At 633 nm, depending on the polarisation, the reflectance runs from 52 to 55%, a contrast of 3 points.", "The absorption of a small sphere of it in water has no strong, clear peak between 0.5 and 5 eV, but rises to 71 μm² per μm³ by 5 eV. The sphere's plasmon needs ε₁ near −3.5 and a small ε₂.", "From 2.83 eV to 3.23 eV, ε₁ is negative for one polarisation and positive for another, and that is the widest of several such stretches. But to count as hyperbolic it has to be larger in size than ε₂ in both, and no such range is 0.05 eV wide. Within that stretch it comes nearest at 3.15 eV, where ε is −1.4 + 15i along b and 1.5 + 15i along a.", "The remaining notes are on the crystal's structure and ground state.", "Learned potentials relaxed some other structures of this formula and put them higher, and DFT didn't calculate them, so one may still be lower."]}, "run_times": {"this_property": ["r²SCAN single point with independent-particle optics (8 atoms, 300 k-points, 115 empty bands, k·p interpolation between the k-points): 58 min on 4 vCPUs (AMD EPYC)."]}}